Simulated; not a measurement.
{"formula": "Ba2FeV2O8(OH)", "space_group": "P2_1/m", "property": "band gap", "method": {"name": "HSE06, without phonons or spin–orbit coupling", "program": "dft", "known_error": "In our tests on 44 magnetic insulators of 3d metals, HSE06 missed the measured gap, mostly an edge of absorption, by 0.7 eV on average, and was usually too wide."}, "notes": ["Excitations within a partly filled d shell can absorb light far below this gap.", "Coordinates of k are in the reciprocal axes of the conventional cell.", "The remaining notes are on the crystal's structure and ground state.", "r²SCAN+U can choose the wrong magnetic order, or give one to a crystal that really has none."], "structure": {"cell": {"a": 7.876, "b": 6.173, "c": 9.205, "beta": 113.13}, "sites": [["Ba", "2e", 0.2622, 0.25, 0.7533], ["Ba", "2e", 0.6783, 0.25, 0.589], ["Fe", "2a", 0, 0, 0], ["V", "2e", 0.0473, 0.25, 0.3345], ["V", "2e", 0.4369, 0.25, 0.1719], ["O", "2e", 0.1915, 0.25, 0.0479], ["O", "2e", 0.2703, 0.25, 0.4579], ["O", "2e", 0.5519, 0.25, 0.0521], ["O", "2e", 0.8225, 0.25, 0.9312], ["O", "2e", 0.9232, 0.25, 0.4461], ["O", "4f", 0.0053, 0.0144, 0.2191], ["O", "4f", 0.4986, 0.031, 0.2912], ["H", "2e", 0.7283, 0.25, 0.9767]], "relaxed_in": "r²SCAN+U (U = 2.5 eV on Fe and 1 eV on V)", "starting_structure": "a measured one from the Crystallography Open Database"}, "values": {"band_gap_eV": 3.93, "gap_type": "indirect", "valence_top_at": "zone-boundary point k = (0, 0.5, 0.5)", "conduction_bottom_at": "zone-boundary point k = (0.5, 0, 0)", "least_direct_gap_eV": 3.96, "least_direct_gap_at": "zone-boundary point k = (0.5, 0, −0.5)", "sizes_of_the_largest_moments_within_atomic_spheres_μB": {"Fe": 4.07}}, "ground_state": {"method": "r²SCAN+U", "program": "dft", "energy_above_hull_meV_per_atom": 0, "band_gap_eV": 2.9, "magnetic_order": "antiferromagnetic"}, "run_times": {"this_property": ["HSE06 single point with band energies (30 atoms, 24 k-points, bands at 6 k-points, spin-polarised): 1.9 min on 16 vCPUs (AMD EPYC)."]}}